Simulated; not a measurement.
{"fragment": "SiH2CH3", "formula": "SiCH5", "covered_by": "Me-amd*, 5 in the cell, or 3.2 a nm²", "abbreviations": {"Me-amd": "N,N'-dimethylacetamidinate, C4H9N2"}, "face": "CoSi(100)", "about": "Part of a network of reactions for the thermal atomic layer deposition of CoSi on itself. The slab was cut from the crystal at rev-vdW-DF2's lattice (a = 4.419 Å), and is 7.5 Å thick, with its lowest 50% of atoms held and Co and Si outermost. In rev-vdW-DF2 it had the lowest surface energy, by only 1 to 3%, of 29 endings of 6 low-index faces that aren't polar, each in its smallest cell, at chemical potentials midway between those of the film's equilibria with its two neighbouring solids. In rev-vdW-DF2's tests of this slab with Cl, CO and an adatom, a finer k-mesh than the energies' moved an energy of adsorption by up to 0.008 eV (0.5%), a wider cell (where the site was the same) by 0.005 eV (0.3%), and more held layers by 0.01 eV (0.7%), where the percentages are of those energies' mean size. The clean slab has no moment in rev-vdW-DF2, but r²SCAN+rVV10 has a magnetic state that is 20 meV an atom lower, which isn't used.", "method": "Plane-wave PAW DFT in our DFT code. rev-vdW-DF2 made the structures and vibrations, from starts that learned potentials proposed, and r²SCAN+rVV10, optB88-vdW and RPBE are single points on those structures. optB88-vdW is close kin to rev-vdW-DF2, so their agreement shows little. RPBE has no dispersion, so it binds large fragments too weakly, to the slab and to each other. A star marks what is adsorbed. Energies are electronic, with no zero-point energy unless they say so. PET-MAD ran with D3 dispersion. The slab is Co64Si64, with its lowest 64 atoms held, in a cell of 1.56 nm² by 25 Å, with a dipole correction. Its k-mesh is 2×2 shifted for structures and 2×2 shifted for energies, which are extrapolated from a Gaussian smearing of 0.2 eV. Each energy had a search for lower electronic states. rev-vdW-DF2's also tested for a magnet, and the other methods have spin only where it found one. In a bond or a structure the slab's atoms are marked (s) and the layer's (l), and z is from the slab's highest atom under the layer alone. Atoms count as bonded within 1.22 times the sum of their covalent radii plus 0.1 Å, and hollows of different stacking aren't told apart. Wavenumbers are with the slab held still, so by the reduced mass the stretch of a bond to one of its atoms is too low, by up to about half where that atom is much the lighter. The layer is held still too, so the stretch of a heavy atom's bond to one of its light atoms can be several times too low. The layer's copies are spectators, and whatever the equation names is added to them. Every structure has that same count, which stay whole on the slab but are arranged anew, and its energy is taken against the layer alone, as its own search arranged it, which needn't be the lowest way. What is added can squeeze the spectators into the rest of a small cell, which can cost more than on a wide face at this coverage. Only a metal atom that is added, bare or in a complex, may bond to spectators, and not if one of its ligands is their like. Any other bond to one counts as another species, and so as another step. Whether such a layer would form, or last at a process's temperature, isn't tested here.", "the_layer_alone_in_rev-vdW-DF2": {"copies_by_their_bonds": {"N to 1 Co; N to 1 Si": 5}}, "known_errors": ["Against 9 binding energies of H, O and small molecules on Ru, Rh and Ir, derived from measurements, the mean absolute error was 0.33 eV (29% of the mean size) in rev-vdW-DF2, 0.49 (43%) in r²SCAN+rVV10, 0.33 (29%) in optB88-vdW and 0.29 (25%) in RPBE. In rev-vdW-DF2, all of them were too strong. RPBE's error is mostly that of NH₃ and two alkanes, which it binds too weakly or not at all. In rev-vdW-DF2, 7 differences between them of over 0.2 eV (0.61 on average) were 25% off, and 100% had the right sign. So rev-vdW-DF2 missed our pass mark (0.2 eV and 25%, with differences under 50% off and 85% right in sign). Trends between faces are barely tested. No measured case had a halogen, a precursor or a large ligand, or was on Mo or a compound.", "That check is of clean faces. Among spectators only two values were checked, water's binding among O on Ru and CO's barrier to burning among O on Rh (with 0.44 of a layer, against the measured 0.5), and the mean absolute error was 0.18 eV (20% of the mean size) in rev-vdW-DF2, 0.33 (37%) in r²SCAN+rVV10, 0.18 (21%) in optB88-vdW and 0.27 (30%) in RPBE. These are too few for a pass.", "A lower arrangement may exist. A fragment that is no step's reactant has seldom had such a start.", "Of 161 random states and tops on covered faces, a search twice as long from another seed found one lower by over 0.1 eV for 29 (18%), by 1.12 eV at most, and only a higher one for 25. It found one for 1 of the 2 that had none.", "In 14 random cases with no spin in the narrower cells, VASP's r²SCAN+rVV10 gave the saddles' heights over their two ends within 0.008 eV of this program's on average (1.0% of their mean size), and 0.04 eV at worst."], "search": "The learned potential PET-MAD relaxed 72 starts, and then 32 changes to the lowest. Some were set aside, as it broke up (2 starts); it bonded to a spectator (1 start); a spectator rose out of contact with the slab (1 start). Another learned potential relaxed the lowest again. DFT relaxed 4 of the proposed structures.", "reaction": "CH4(g) + SiH4(g) → SiH2CH3* + 1.5 H2(g)", "its_energy_eV": {"covered": {"rev-vdW-DF2": -0.08, "r²SCAN+rVV10": -0.19, "optB88-vdW": -0.12, "RPBE": 1.24, "range": "1.43 eV, 351% of their mean size (0.11 eV without RPBE)", "signs": "differ, but only by RPBE's"}, "clean": {"rev-vdW-DF2": -1.02, "r²SCAN+rVV10": -1.25, "optB88-vdW": -0.86, "RPBE": -0.24}}, "rise_from_the_clean_face_eV": {"rev-vdW-DF2": 0.94, "r²SCAN+rVV10": 1.05, "optB88-vdW": 0.73, "RPBE": 1.48, "range": "0.75 eV, 71% of their mean size (0.32 eV without RPBE)", "signs": "agree"}, "in_rev-vdW-DF2": {"bonded": "Si to 1 Co", "bonded_on_the_clean_face": "Si to 2 Co and 2 Si; H to 1 Co", "bonds_to_the_slab_Å": {"Si5–Co(s)": [2.32]}, "own_bonds_Å": {"C1–H2": 1.1, "C1–H3": 1.1, "C1–H4": 1.1, "C1–Si5": 1.95, "Si5–H6": 1.53, "Si5–H7": 1.51}, "bader_charge_e": -0.18, "bader_charges_e": {"C1": -0.61, "H2": -0.02, "H3": -0.02, "H4": -0.03, "Si5": 1.82, "H6": -0.67, "H7": -0.66}, "work_function_eV": {"the_layer_alone": 2.56, "with_it": 2.84}, "wavenumbers_cm-1": "124 142 188 211 248 262 588 599 650 689 867 891 954 1206 1412 1419 1934 2050 2936 3011 3046", "to_the_nearest_spectators_Å": ["Si5–H(l) 2.41", "H4–C(l) 2.57", "Si5–H(l) 2.68"], "structure_Å": "C1 0.00 0.00 3.87; H2 0.70 -0.43 4.61; H3 -0.99 -0.42 4.07; H4 -0.04 1.08 4.06; Si5 0.78 -0.49 2.16; H6 0.93 -1.97 2.51; H7 2.16 0.05 2.44; Co(s) 0.32 -0.15 -0.09; H(l) -1.48 -1.31 2.19; C(l) -1.80 2.26 2.60; H(l) 1.76 2.00 1.95"}, "notes": ["Some of the clean face's values are from a cell of another width."], "run_times": ["a search for a fragment's layers with the learned potential PET-MAD (248 atoms): 10,028 s on 16 vCPUs (AMD EPYC).", "anneals by molecular dynamics, and relaxations with a learned potential, and not DFT (203 atoms): 44 s on one shared H100.", "relaxations with a learned potential, and not DFT, 2 runs (203 to 210 atoms): 2 s each on one shared H100.", "rev-vdW-DF2 relaxation of a slab in our DFT code, 8 runs (203 to 210 atoms): 336 to 829 s each on 16 vCPUs (AMD EPYC).", "rev-vdW-DF2 single point on a slab in our DFT code, with a search for lower electronic states, 4 runs (203 to 210 atoms): 195 to 2,764 s each on 16 vCPUs (AMD EPYC, Intel Xeon).", "a search for a fragment's poses with the learned potential PET-MAD (135 atoms): 248 s on 16 vCPUs (AMD EPYC).", "a search for a fragment's poses among spectators with the learned potential PET-MAD (210 atoms): 1,240 s on 16 vCPUs (AMD EPYC).", "r²SCAN+rVV10 single point on a slab in our DFT code, with a search for lower electronic states, 2 runs (203 to 210 atoms): 292 to 494 s each on 16 vCPUs (AMD EPYC, Intel Xeon).", "optB88-vdW single point on a slab in our DFT code, with a search for lower electronic states, 2 runs (203 to 210 atoms): 55 to 128 s each on 16 vCPUs (AMD EPYC, Intel Xeon).", "RPBE single point on a slab in our DFT code, with a search for lower electronic states, 2 runs (203 to 210 atoms): 40 to 52 s each on 16 vCPUs (AMD EPYC).", "rev-vdW-DF2 force constants of an adsorbate by finite differences in our DFT code, 2 runs (210 atoms): 495 to 864 s each on 16 vCPUs (AMD EPYC)."]}